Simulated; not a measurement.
{"property": "adsorption energy", "adsorbate": "HBr", "adsorbate_name": "hydrogen bromide", "adsorbate_formula": "HBr", "surface": "bare tetragonal SrTiO₃(001), SrO-ended", "series": ["Adsorption of the hydrogen halides on bare tetragonal SrTiO₃(001), SrO-ended, changing the halogen", "Adsorption of HBr on bare TiO₂ and SrTiO₃, changing the form and face"], "definition": "The energy of the slab with one adsorbate, less those of the relaxed clean slab and the free adsorbate, so that a negative one means binding. It has no zero-point, thermal or spin–orbit term.", "method": "Plane-wave PAW DFT in our DFT code, with a dipole correction and Gaussian smearing of 0.01 eV, extrapolated to none. r²SCAN+rVV10 relaxed the slabs at a cutoff of 570 eV with a shifted 2×2 mesh. rev-vdW-DF2, RPBE-D3, HSE06-D3 and ωB97M-V are self-consistent single points on those structures, at 510 eV (570 for ωB97M-V). D3 is the dftd3 library's, with zero damping for RPBE and Becke–Johnson damping for HSE06. VASP 6.6.1 repeated the main single points at 600 eV, from two starts of the spins and with a free moment. In at least one of VASP's single points the second start didn't finish, so the first was taken. The free adsorbate is in a box, at Γ. Our DFT code's cutoffs are the middle of a smooth edge, and its single points have its search for lower electronic states. The slab's runs have no spin, and that with the adsorbate was tested for a magnetic state.", "slab": "The slab was cut from the bulk crystal, with 5 planes, of which the lowest 2 are held. Its back is bare and relaxed. Its cell has 24 Sr, 56 O and 16 Ti, and one adsorbate on one side, which is 0.83 per nm².", "search": "The learned potential PET-MAD with D3 proposed poses from 80 starts and 24 further moves, and a second search proposed other sites for a product. DFT took a few steps in 10 trials, and went on to relax 4. The search was for the whole molecule, and didn't look for its reactions, whose products may lie much lower. Starts were put in contact, so a barrier may lie between the gas and a structure here.", "known_errors": "Against 25 measured energies of small molecules on bare MgO, TiO₂ and ZnO, r²SCAN+rVV10 passed our check. It missed them by 0.12 eV on average (20% of their mean), always binding too strongly, and changes between like cases by 0.08 eV (23%). The other methods' errors in the energies were 9% in rev-vdW-DF2, 17% in RPBE-D3, 24% in HSE06-D3 and 19% in ωB97M-V. None of those adsorbates had Br, so this case counts as unchecked. In 76 adsorptions of molecules on silicon and, less often, its oxide and nitride, mostly weak ones, the mean differences from our values corrected to CCSD(T) were 8% (0.05 eV) for r²SCAN+rVV10, 10% for rev-vdW-DF2, 12% for ωB97M-V, 15% for RPBE-D3 and 17% for HSE06-D3. In 70 random cases, two searches that were at least as thorough as this one differed by over 0.05 eV in five (by up to 1.2 eV, or about 50%), and in a sixth only one of them found a minimum with the molecule whole. So a lower structure is missed in a few per cent or more. In 25 cases, 1.3 to 2 times the area moved the energy by 0.02 eV on average (1%), and 0.19 at most. In 27 cases on nine crystalline faces, a slab half as thick again moved it by 0.01 eV on average (1%) and 0.08 at most, but on rutile TiO₂(110) the thickness moved it by up to 0.3 eV (12%).", "notes": ["This slab is the plain cut of the crystal's low-temperature form, and leaves out any reconstruction of the real face."], "adsorption_energy_eV": {"r²SCAN+rVV10": -0.43, "rev-vdW-DF2": -0.4, "RPBE-D3": -0.38, "HSE06-D3": -0.5, "ωB97M-V": -0.37, "r²SCAN+rVV10 in VASP": -0.43}, "agreement": "The 5 functionals agree on the sign. They span 0.13 eV, or 30% of r²SCAN+rVV10's value.", "lower_product_from_another_start": {"about": "So in r²SCAN+rVV10 the whole adsorbate is at best metastable. The barrier to this wasn't calculated and may be high, and other products may lie lower.", "binding": "It is split into Br (bonded to the surface's Sr) and H (bonded to the surface's O). Within the adsorbate 1 Br–H bond opened.", "energy_from_the_same_zero_eV": {"r²SCAN+rVV10": -2.87, "rev-vdW-DF2": -2.61, "RPBE-D3": -2.83, "HSE06-D3": -3.05, "ωB97M-V": -2.9}}, "in_r²SCAN+rVV10": {"geometry": {"about": "A bond here is a distance within 0.4 Å of the sum of two covalent radii, or 0.3 Å with H.", "binding": "Its Br is bonded to 2 Sr of the surface.", "bonds_to_the_surface": {"adsorbate Br to surface Sr (which had bonds to 8 O)": {"ang": [3.5, 3.51], "bond_index_ICOBI": [null, null]}}, "height_of_its_lowest_Br_over_the_outermost_O_and_Sr_ang": 2.61, "its_most_changed_bonds_free_and_adsorbed_ang": {"Br–H": [[1.418, 1.447]]}, "largest_move_in_the_slab_but_for_H_ang": {"O": 0.06}, "shortest_distance_to_its_periodic_images_ang": 10.67}, "parts_of_the_energy_eV": {"straining_the_slab": 0.01, "straining_the_adsorbate": 0.01, "joining_the_two_in_those_shapes": -0.45}, "rVV10's_term_within_the_whole_eV": -0.13, "bader_charges_e": {"net_on_the_adsorbate's_atoms": -0.07, "at_its_closest_bonds_before_and_after": {"adsorbate Br": [-0.13, -0.13], "surface Sr (which had bonds to 8 O)": [1.61, 1.61]}}, "dipole_of_the_free_adsorbate_debye": 0.83, "shift_of_the_vacuum_level_on_adsorption_eV": -0.02, "vibrations": {"about": "Harmonic and unscaled. The slab is fixed but for atoms bonded to the adsorbate (unless 6.5 or more times as heavy as their partner), so some modes are partly the slab's. The zero-point change is with all of it fixed. The adsorbed list has only modes with over 12% of their kinetic energy on the adsorbate. Modes against the surface are rough, and those under 100 cm⁻¹ aren't listed.", "free_per_cm": [2640], "adsorbed_per_cm": [2407, 464, 445], "change_of_zero_point_energy_on_adsorption_eV": 0.05}, "other_relaxed_structures": [{"binding": "No atom of it is within bonding distance of the surface, and it has no ordinary hydrogen bond.", "energy_from_the_same_zero_eV": -0.41}], "structure": {"about": "In Å, from the slab's nearest atom, with z along the outward normal.", "cell_ang": [[11.005, 0.0, 0.0], [0.0, 11.005, 0.0], [0.0, 0.0, 25.0]], "adsorbate": ["Br -0.64 0.63 2.51", "H -1.07 1.05 3.83"], "nearest_atoms_of_the_slab": ["O 0.00 0.00 0.00", "Sr -2.80 0.04 -0.18", "Sr -0.04 2.81 -0.18", "O -2.81 2.81 -0.01", "Sr -0.03 -2.71 -0.19", "Sr 2.71 0.04 -0.19", "Ti -0.04 0.04 -1.94", "O -1.34 1.48 -1.93", "O -2.79 -2.71 -0.01", "O 2.72 2.80 -0.01"]}}, "orbital_levels_from_the_vacuum_eV": {"about": "A thin slab's edges differ from a thick crystal's, and may be those of either face. An empty level within 1.2 eV of the vacuum is left out.", "r²SCAN+rVV10": {"clean_slab_over_the_whole_zone": {"highest_filled": -4.12, "lowest_empty": -1.72}, "free_adsorbate": {"highest_filled": -7.74}, "clean_slab_on_the_mesh": {"highest_filled": -4.13, "lowest_empty": -1.39}, "with_the_adsorbate_on_the_mesh": {"highest_filled": -4.11, "lowest_empty": -1.37, "shares_of_those_on_the_adsorbate": [0.0, 0.0]}}, "HSE06": {"clean_slab_over_the_whole_zone": {"highest_filled": -4.76, "lowest_empty": -1.23}, "free_adsorbate": {"highest_filled": -8.37}, "with_the_adsorbate_on_the_mesh": {"highest_filled": -4.74, "shares_of_those_on_the_adsorbate": [0.0]}}}, "runs_below": "They are those on the slab with its adsorbate, and any that ran out of memory. The references' had like inputs, and are left out with their warnings. The first steps were stopped after six on purpose, which our DFT code can call a failure.", "run_times": ["search for poses with the learned potential PET-MAD-S 1.6.0 and D3 (98 atoms): 472 s on 16 vCPUs (Intel Xeon).", "r²SCAN+rVV10 first steps from several poses in our DFT code, 3 runs (98 atoms): 376 to 660 s each on 8 vCPUs (AMD EPYC).", "r²SCAN+rVV10 relaxation in our DFT code, 2 runs (98 atoms): 178 to 500 s each on 8 vCPUs (AMD EPYC, Intel Xeon).", "relaxations with a learned potential, and not DFT (98 atoms): 10 s on one shared H100.", "r²SCAN+rVV10 forces at displaced structures, for vibrations, in our DFT code (98 atoms): 1,888 s on 8 vCPUs (Intel Xeon).", "r²SCAN+rVV10 single point in our DFT code, 3 runs (98 atoms): 355 to 427 s each on 16 vCPUs (Intel Xeon).", "rev-vdW-DF2 and RPBE single points in our DFT code, 2 runs (98 atoms): 151 to 255 s each on 8 vCPUs (Intel Xeon).", "run in our DFT code that needed more memory, 4 runs: 1,114 to 1,325 s each on 8 vCPUs (AMD EPYC, Intel Xeon).", "HSE06 single point in our DFT code, 2 runs (98 atoms): 886 to 1,337 s each on 16 vCPUs (AMD EPYC, Intel Xeon).", "ωB97M-V single point in our DFT code, 2 runs (98 atoms): 5,488 to 7,570 s each on 16 vCPUs (Intel Xeon)."]}